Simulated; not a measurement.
{"formula": "Y2Pt4AlSn3", "space_group": "P-4m2", "property": "relaxed structure and formation energy", "method": {"name": "r²SCAN", "program": "our DFT code", "known_error": "On alloys and other crystals with few anions or none in our tests, it missed measured formation enthalpies by 0.05 eV per atom and volumes by 1.5% on average. Its competing phases and elements may have used any of our builds. Put on one zero, their energies agreed within 0.13 meV per atom in nine of ten, but about one magnetic run in fifty ended in another state."}, "notes": ["A learned potential took the relaxation's first steps, and DFT finished it. No distortion of lower symmetry was looked for, except any that an order of spins or orbitals brings, so the crystal may be unstable against one.", "The values with spin–orbit coupling rest on a further run, with no atom moved. All the others leave it out. In our tests on six compounds, our DFT code and VASP differed by 0.01 eV per atom on average in the coupling's effect on the formation energy.", "The hull is built from a list of measured and predicted phases of these elements, in the same method. Most of those were relaxed by a learned potential and then loosely by DFT, which in a few left the potential's cell as it was.", "In our tests the cohesive energies of 22 transition metals missed by 0.4 eV per atom on average, and a compound carries its elements' errors in proportion.", "The states at the Fermi level are averaged over about 0.1 eV.", "A label such as Pt1 counts that element's sites, in the structure's order.", "The formation energy is relative to hcp Y (ferromagnetic in r²SCAN, unlike the real metal; the moments lower that metal by about 40 meV per Y atom), fcc Pt, fcc Al and grey Sn.", "Our list of phases has no other structure of this formula, so none was compared.", "r²SCAN puts grey tin, the reference for Sn, about 0.1 eV per atom too far below white tin, the metal (against the real difference in Mehl et al., arXiv:2010.07168). So a metal's formation energy can be about 0.1 eV too high for each Sn atom, as our fit to measured intermetallics also finds, with a wide scatter. That changes its energy above the hull only where elemental Sn is a competing phase."], "structure": {"cell": {"a": 4.371, "c": 10.916}, "sites": [["Y", "2g", 0, 0.5, 0.2519], ["Pt", "1a", 0, 0, 0], ["Pt", "1b", 0.5, 0.5, 0], ["Pt", "2g", 0, 0.5, 0.6292], ["Al", "1c", 0.5, 0.5, 0.5], ["Sn", "1d", 0, 0, 0.5], ["Sn", "2g", 0, 0.5, 0.8639]], "relaxed_in": "r²SCAN", "before_relaxation": {"source": "a guess, made by putting other elements into a known structure and scaling its cell", "space_group": "P-4m2", "cell": {"a": 4.426, "c": 10.668}, "sites": [["Y", "2g", 0, 0.5, 0.2503], ["Pt", "1a", 0, 0, 0], ["Pt", "1b", 0.5, 0.5, 0], ["Pt", "2g", 0, 0.5, 0.6339], ["Al", "1c", 0.5, 0.5, 0.5], ["Sn", "1d", 0, 0, 0.5], ["Sn", "2g", 0, 0.5, 0.8683]]}}, "values": {"formation_energy_eV_per_atom": -0.914, "energy_above_hull_meV_per_atom": 139, "cohesive_energy_eV_per_atom": 5.35, "band_gap_eV": 0.0, "states_at_fermi_level_per_eV_per_atom": 0.5, "unenhanced_sommerfeld_coefficient_mJ_per_K2_per_mol_of_atoms": 1.17, "density_g_per_cm3": 10.68, "volume_Å3_per_atom": 20.86, "magnetic_order": "none", "formation_energy_with_spin_orbit_eV_per_atom": -0.893, "band_gap_with_spin_orbit_eV": 0.0, "states_at_fermi_level_with_spin_orbit_per_eV_per_atom": 0.5, "dimensions_of_bonding": 3, "is_polar": false, "nearest_neighbours_Å": {"Pt–Sn": 2.56, "Pt–Al": 2.6, "Y–Sn": 3.34}, "neighbours": {"Y": "6 Sn (4 at 3.34 and 2 at 3.48 Å), 8 Pt (4 at 3.35 and 4 at 3.51 Å) and 2 Al at 3.48 Å", "Pt1 and Pt2": "4 Sn at 2.64 Å, 4 Pt at 3.09 Å and 4 Y at 3.51 Å", "Pt3": "3 Sn (1 at 2.56 and 2 at 2.60 Å), 2 Al at 2.60 Å and 4 Y at 3.35 Å", "Al": "4 Pt at 2.60 Å, 4 Sn at 3.09 Å and 4 Y at 3.48 Å [distorted cuboctahedron]", "Sn1": "4 Pt at 2.60 Å, 4 Al at 3.09 Å and 4 Y at 3.48 Å [distorted cuboctahedron]", "Sn2": "5 Pt (1 at 2.56 and 4 at 2.64 Å) and 4 Y at 3.34 Å"}, "lowest_mixture_of_other_formulas": [{"formula": "YPtSn", "space_group": "P-62m", "share_of_atoms": 0.6, "formation_energy_eV_per_atom": -1.183, "structure_is_by_analogy": true}, {"formula": "PtAl", "space_group": "P2_13", "share_of_atoms": 0.2, "formation_energy_eV_per_atom": -1.11, "structure_is_from": "the Materials Project"}, {"formula": "PtSn", "space_group": "P6_3/mmc", "share_of_atoms": 0.2, "formation_energy_eV_per_atom": -0.607, "structure_is_from": "the Materials Project"}], "energy_above_that_mixture_meV_per_atom": 139}, "notes_on_the_results": {"notes": ["No lower state came from starting with parallel or opposed spins."]}, "run_times": {"relaxation_and_ground_state": ["The learned potential PET-MAD, first guess at the structure, which DFT may not use (10 atoms): 15 s on 4 vCPUs (AMD EPYC).", "Our DFT code, r²SCAN single point, 8 runs: from 15 s (10 atoms, 144 k-points, light settings) to 59 s (20 atoms, 72 k-points, spin-polarised, light settings) on 4 vCPUs (AMD EPYC), summing to 3.4 min.", "Our DFT code, r²SCAN single point, 2 runs (20 atoms, 72 k-points, spin-polarised, light settings): 21 to 24 s each on 16 vCPUs (AMD EPYC).", "Our DFT code, r²SCAN relaxation (10 atoms, 196 k-points, 6 steps): 15 s on 16 vCPUs (AMD EPYC).", "Our DFT code, r²SCAN single point with band energies (10 atoms, 256 k-points, bands at 121 k-points): 13 s on 16 vCPUs (AMD EPYC).", "Our DFT code, r²SCAN single point with density of states (10 atoms, 147 k-points, 1,176-point k-mesh for the density of states): 8 s on 16 vCPUs (AMD EPYC).", "Our DFT code, r²SCAN+SOC single point with density of states (10 atoms, 147 k-points, 1,176-point k-mesh for the density of states): 44 s on 16 vCPUs (AMD EPYC).", "Together these used 48 vCPU-minutes."]}}